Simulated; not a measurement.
{"formula": "SrIn7", "space_group": "Fm-3m", "property": "Bader charges", "method": {"name": "r²SCAN, with Bader's analysis of the density", "program": "our DFT code", "known_error": "In our tests on over 100 crystals, our DFT code's and VASP's mean charges of an element differed by 0.01 e in the median, and by about 0.3 e at most, in perchlorates, where our DFT code's match a calculation with all the electrons."}, "notes": ["Sites are numbered by element in the order of the structure's list, and are given only where an element's atoms differ by 0.05 e or more.", "A Bader charge is not an oxidation state: in a salt it's usually smaller, and in an alloy it also counts how the atoms share the space.", "Our own script averages the atoms' charges, and gives any maximum of the density on a bond between two like atoms of a non-metal or metalloid to those atoms.", "Electrons between the atoms, as in an electride, count as an atom's unless the density has a maximum there."], "structure": {"cell": {"a": 9.571}, "sites": [["Sr", "4a", 0, 0, 0], ["In", "4b", 0.5, 0.5, 0.5], ["In", "24d", 0, 0.25, 0.25]], "relaxed_in": "r²SCAN", "starting_structure": "a calculated one from the Alexandria database"}, "values": {"mean_charges_e": {"Sr": 1.23, "In": -0.18}, "charges_of_unlike_sites_e": {"In1": 0.01, "In2": -0.21}, "mean_basin_volumes_Å3": {"Sr": 19.2, "In": 28.6}}, "ground_state": {"method": "r²SCAN", "program": "our DFT code", "energy_above_hull_meV_per_atom": 87, "magnetic_order": "none"}, "run_times": {"this_property": ["Our DFT code, r²SCAN single point with Bader charges (8 atoms, 432 k-points): 11 s on 4 vCPUs (AMD EPYC)."]}}